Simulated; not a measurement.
{"formula": "C11H11BrO2S", "space_group": "P-1", "property": "refractive index and optical absorption", "method": {"name": "r²SCAN+rVV10 by independent particles, moved to HSE06's gap, without excitons, local fields, phonons or spin–orbit coupling", "program": "dft", "known_error": "In our tests on three crystals of molecules or rare-gas atoms the refractive index was 6 to 9% too high, partly because their relaxed cells are denser than the measured ones."}, "notes": ["Local fields, which are strong in a molecule or a molecular ion, would lower the index most along its bonds, and can halve the birefringence, though they hardly changed a carbonate's.", "The onsets rest on HSE06's gap, which is too narrow in such crystals, and leave out excitons, which lower a real edge and so take back much of that error, or reverse it. In our two tests, that gap lay 0.3 and 0.4 eV above the measured edge of absorption.", "Coordinates of k are in the reciprocal axes of the conventional cell.", "The remaining notes are on the crystal's structure and ground state.", "In a crystal of molecules, the gap in r²SCAN+rVV10 was typically 35 to 45% narrower than by G₀W₀ in our tests."], "structure": {"cell": {"a": 4.835, "b": 9.675, "c": 12.587, "alpha": 105.65, "beta": 96.92, "gamma": 101.46}, "sites": [["C", "2i", -0.0021, 0.2062, 0.3047], ["C", "2i", -0.0084, 0.073, 0.2259], ["C", "2i", 0.0549, 0.2542, 0.6408], ["C", "2i", 0.0915, 0.1967, 0.5242], ["C", "2i", 0.0998, 0.7694, 0.2843], ["C", "2i", 0.1568, 0.3401, 0.2992], ["C", "2i", 0.152, 0.0737, 0.1417], ["C", "2i", 0.2814, 0.3416, 0.6038], ["C", "2i", 0.3117, 0.3388, 0.2133], ["C", "2i", 0.3154, 0.2063, 0.1346], ["C", "2i", 0.4952, 0.2085, 0.046], ["H", "2i", 0.1368, 0.0294, 0.7688], ["H", "2i", 0.1595, 0.4425, 0.3619], ["H", "2i", 0.1492, -0.0301, 0.0806], ["H", "2i", 0.1844, 0.1021, 0.4987], ["H", "2i", 0.2507, 0.4437, 0.589], ["H", "2i", 0.2801, 0.8628, 0.2983], ["H", "2i", 0.28, 0.7807, 0.9193], ["H", "2i", 0.435, 0.4419, 0.207], ["H", "2i", 0.4244, 0.1074, 0.9753], ["H", "2i", 0.5022, 0.3392, 0.6296], ["H", "2i", 0.5108, 0.6973, 0.9854], ["O", "2i", 0.2559, 0.6569, 0.5414], ["O", "2i", 0.3961, 0.9332, 0.6107], ["S", "2i", 0.1776, 0.796, 0.5812], ["Br", "2i", 0.0132, 0.639, 0.1347]], "relaxed_in": "r²SCAN+rVV10", "starting_structure": "a measured one from the Crystallography Open Database"}, "values": {"refractive_index_at_long_wavelengths": 1.77, "electronic_permittivity": 3.13, "refractive_index_at_589_nm": 1.81, "refractive_index_at_589_nm_by_polarisation": {"at 36° from a": 1.59, "at 33° from b": 1.81, "at 26° from c": 2.0}, "birefringence_at_long_wavelengths": 0.365, "birefringence_at_589_nm": 0.414, "abbe_number": 26, "onset_of_direct_absorption_at_1_per_μm_eV": 4.79, "onset_above_band_gap_eV": 0.04, "onset_of_direct_absorption_at_10_per_μm_eV": 4.87, "direct_absorption_at_589_nm_per_μm": 0, "efficiency_of_an_ideal_solar_cell_0.5_μm_thick_by_direct_absorption_percent": 0.0}, "ground_state": {"method": "r²SCAN+rVV10", "program": "dft", "energy_above_hull_meV_per_atom": 274, "magnetic_order": "none"}, "notes_on_the_results": {"notes": ["Every transition is moved up by 0.81 eV, which makes the least direct gap 4.75 eV, as in HSE06. That is also its band gap.", "The transition across r²SCAN+rVV10's least direct gap, at the zone-boundary point k = (0.5, 0, 0), is forbidden or nearly so: its Kane energy 2|p|²/m is under 0.01 eV. The first transition at that point whose mean Kane energy is 1 eV or more lies 0.09 eV higher.", "Some polarisation reaches 1 per μm at 4.78 eV, and at 5.03 eV all of them do, a spread of 0.26 eV. The first polarisation lies at 32° from c and the last at 43° from a, 88° apart.", "Up to 12 eV, the mean ε₂, smoothed by 0.1 eV, has 5 peaks, of which the lowest in energy and the most prominent are 3.3 at 5.1 eV, 4.1 at 5.8 eV, 1.3 at 7.5 eV and 3.3 at 10.4 eV.", "The remaining notes are on the crystal's structure and ground state.", "Its volume ends 5% smaller than in the measured structure from which it began. The calculation leaves out thermal and zero-point expansion."]}, "run_times": {"this_property": ["HSE06 single point with band energies (52 atoms, 12 k-points, bands at 4 k-points): 24 s on 16 vCPUs (AMD EPYC).", "r²SCAN+rVV10 single point with independent-particle optics (52 atoms, 36 k-points, 18-point k-mesh for the optics, 210 bands, k·p interpolation between the k-points): 65 s on 16 vCPUs (AMD EPYC).", "r²SCAN+rVV10 single point with independent-particle optics (52 atoms, 36 k-points, 1 k-point for the optics, 80 empty bands): 32 s on 16 vCPUs (AMD EPYC).", "Together these used 32 vCPU-minutes."]}}